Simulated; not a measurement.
{"formula": "NbIr3Ga2", "space_group": "P4/mmm", "property": "relaxed structure and formation energy", "method": {"name": "r²SCAN", "program": "our DFT code", "known_error": "On alloys and other crystals with few anions or none in our tests, it missed measured formation enthalpies by 0.05 eV per atom and volumes by 1.5% on average. Its competing phases and elements may have used any of our builds. Put on one zero, their energies agreed within 0.13 meV per atom in nine of ten, but about one magnetic run in fifty ended in another state."}, "notes": ["A learned potential took the relaxation's first steps, and DFT finished it. No distortion of lower symmetry was looked for, except any that an order of spins or orbitals brings, so the crystal may be unstable against one.", "The values with spin–orbit coupling rest on a further run, with no atom moved. All the others leave it out. In our tests on six compounds, our DFT code and VASP differed by 0.01 eV per atom on average in the coupling's effect on the formation energy.", "The hull is built from a list of measured and predicted phases of these elements, in the same method. Most of those were relaxed by a learned potential and then loosely by DFT, which in a few left the potential's cell as it was.", "In our tests the cohesive energies of 22 transition metals missed by 0.4 eV per atom on average, and a compound carries its elements' errors in proportion.", "The states at the Fermi level are averaged over about 0.1 eV.", "A label such as Ir1 counts that element's sites, in the structure's order.", "The formation energy is relative to bcc Nb, fcc Ir and α-Ga.", "Our list of phases has no other structure of this formula, so none was compared."], "structure": {"cell": {"a": 2.922, "c": 10.167}, "sites": [["Nb", "1a", 0, 0, 0], ["Ir", "1d", 0.5, 0.5, 0.5], ["Ir", "2h", 0.5, 0.5, 0.1887], ["Ga", "2g", 0, 0, 0.3424]], "relaxed_in": "r²SCAN", "before_relaxation": {"source": "a calculated one from the Alexandria database", "space_group": "P4/mmm", "cell": {"a": 2.949, "c": 10.268}, "sites": [["Nb", "1a", 0, 0, 0], ["Ir", "1d", 0.5, 0.5, 0.5], ["Ir", "2h", 0.5, 0.5, 0.1863], ["Ga", "2g", 0, 0, 0.3422]]}}, "values": {"formation_energy_eV_per_atom": -0.566, "energy_above_hull_meV_per_atom": 39, "cohesive_energy_eV_per_atom": 6.15, "band_gap_eV": 0.0, "states_at_fermi_level_per_eV_per_atom": 0.28, "unenhanced_sommerfeld_coefficient_mJ_per_K2_per_mol_of_atoms": 0.66, "density_g_per_cm3": 15.48, "volume_Å3_per_atom": 14.46, "magnetic_order": "none", "formation_energy_with_spin_orbit_eV_per_atom": -0.543, "band_gap_with_spin_orbit_eV": 0.0, "states_at_fermi_level_with_spin_orbit_per_eV_per_atom": 0.28, "dimensions_of_bonding": 3, "is_polar": false, "nearest_neighbours_Å": {"Ir–Ga": 2.59, "Nb–Ir": 2.82}, "neighbours": {"Nb": "8 Ir at 2.82 Å and 4 Nb at 2.92 Å [cuboctahedron]", "Ir1": "8 Ga at 2.61 Å and 4 Ir at 2.92 Å", "Ir2": "4 Ga at 2.59 Å, 4 Nb at 2.82 Å and 4 Ir at 2.92 Å", "Ga": "8 Ir (4 at 2.59 and 4 at 2.61 Å) and 4 Ga at 2.92 Å"}, "shortest_distances_of_other_pairs_Å": {"Nb–Ga": 3.48}, "lowest_mixture_of_other_formulas": [{"formula": "Ir3Ga5", "space_group": "P-4n2", "share_of_atoms": 0.41, "formation_energy_eV_per_atom": -0.517, "structure_is_from": "the Materials Project"}, {"formula": "NbIr3", "space_group": "P6_3/mmc", "share_of_atoms": 0.359, "formation_energy_eV_per_atom": -0.687, "structure_is_by_analogy": true}, {"formula": "NbIrGa", "space_group": "P-62m", "share_of_atoms": 0.231, "formation_energy_eV_per_atom": -0.635, "structure_is_from": "OQMD"}], "energy_above_that_mixture_meV_per_atom": 39}, "notes_on_the_results": {"notes": ["The NbIr₃ in the mixture lies 9 meV per atom below a measured form, which is in space group Pm-3m (COD 1538111).", "No lower state came from starting with parallel or opposed spins. The first, coarse run had moments, which died in the relaxation."]}, "run_times": {"relaxation_and_ground_state": ["The learned potential PET-MAD, first guess at the structure, which DFT may not use (6 atoms): 12 s on 4 vCPUs (Intel Xeon).", "Our DFT code, r²SCAN single point, 11 runs: from 5 s (6 atoms, 400 k-points, light settings) to 17 s (12 atoms, 200 k-points, spin-polarised, light settings) on 4 vCPUs, summing to 2.0 min.", "Our DFT code, r²SCAN relaxation, 3 runs (6 atoms): from 7 s to 9 s (both of those: 486 k-points, spin-polarised, 5 steps) on 16 vCPUs (AMD EPYC), summing to 24 s.", "Our DFT code, r²SCAN single point with band energies (6 atoms, 484 k-points, bands at 241 k-points): 15 s on 4 vCPUs (Intel Xeon).", "Our DFT code, r²SCAN single point with density of states (6 atoms, 200 k-points, 1,600-point k-mesh for the density of states): 12 s on 4 vCPUs (Intel Xeon).", "Our DFT code, r²SCAN+SOC single point with density of states (6 atoms, 200 k-points, 1,600-point k-mesh for the density of states): 14 s on 16 vCPUs (AMD EPYC).", "Together these used 21 vCPU-minutes."]}}